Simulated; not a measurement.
{"film": "amorphous In–Ga–Zn oxide (In:Ga:Zn = 1:4:1)", "defect": "an oxygen vacancy", "series": "Oxygen vacancies in amorphous In–Ga–Zn oxide (In:Ga:Zn = 1:4:1), from site to site", "method": "Plane-wave PAW DFT in our DFT code, at the one k-point (¼, ¼, ¼) and at the film's own fixed lattice. r²SCAN found the structures, with the middle of a smooth cutoff at 330 eV in the searches and then at 540 eV. HSE06, DD-PBE0 and HISS are single points at those structures, at 510 eV. DD-PBE0 has 1/ε∞ = 0.294 of exact exchange, by the film's calculated ε∞, and HISS is a double range-separated hybrid. An even number of electrons was relaxed without spin, and then tested for a lower magnetic state in r²SCAN, but in the hybrids only at saddles with a narrow gap. \"HSE06, relaxed\" is no single point, but has each structure converged again in HSE06. At each charge DFT relaxed starting structures about the site, and for a full shell that stayed there a learned potential proposed more. The lowest form at the site was taken, which needn't be the lowest in the cell. Where hops were searched, it then settled, step by step, into any lower minimum that it reaches with its electrons kept, either over less than 0.2 eV or, if that minimum is no hop away, by a way no higher than its lowest hop. Values are for the settled form unless they say otherwise. A vacancy lies at that O site of the perfect film which is left over when all O are matched to those by the least movement, so it can move while trapped electrons stay on some of the same metals. An ionised one often settles at another site, and its main level then includes that move. Annealing, which wasn't done, would let an ionised one find lower sites and the glass close up further about it, and so raise its levels. A formation energy has the Fermi level at the conduction edge, counts O from ½O₂ and H from ½H₂ at rest, and has Kumagai and Oba's correction for a charge's images. A level (q/q′) is the Fermi level at which those charges tie. Levels are counted from the same method's conduction edge in the perfect cell, with its atoms at rest, so a negative one is in the gap and a positive one in the band. That edge is at Γ, from a 2×2×2 mesh. Electrons that spread over more than a quarter of the atoms are the band's, and give no value. Atoms' shares and charges, lengths and harmonic wavenumbers are r²SCAN's. A free energy adds the ideal gas and three modes for each atom that comes or goes, and no other change in the film's vibrations or edges. To see whether the glass itself had relaxed, each full shell's form was undone, with any missing O put back in the best of up to 25 holes. A form one hop away wasn't, and may include such a gain. It's the end of one of the lowest few hops, and others may end lower. In, Ga and Zn count as bonded to O within 2.65, 2.35 and 2.5 Å, and to H within 2.45, 2.2 and 2.25. A bond to O is broken or made if it passes that by 0.15 Å on both sides. Coordinates are in Å from the O, the vacant site, the H or the middle of two H.", "film's_making": "The film is modelled by 8 cubic, periodic and stoichiometric cells of 174 atoms, with no surface and no hydrogen of their own. A learned potential cooled each from a melt, at 10 K/ps from 1,900 to 700 K, at no pressure. r²SCAN relaxed the cells to zero pressure, though a cube keeps a shear stress of about 1 GPa, and aged them: it put a vacancy (neutral, and +2) or a proton at each O, or a hydride beside each metal atom, relaxed, undid that and relaxed again, and kept any form that was over 0.04 eV lower with no O–O or metal–metal bond. A wider search can still find lower ones. A sputtered or ALD film isn't made so, and its structure may differ.", "known_errors": "At 34 sites r²SCAN's search was repeated with twice the effort and another seed. Of their 60 forms, 49 kept their energy within 0.05 eV. Seven came out lower, by up to 0.4 eV (about 30% of r²SCAN's gap), and four higher, by up to 0.75. Forms in five compositions were relaxed again in cells eight times as large, in r²SCAN at the lower cutoff and with no new search. Some bare vacancies then gave their electrons to the band, and fell by 0.4 to 1.5 eV (30% of r²SCAN's gap or more), so the small cell can hold forms that a film wouldn't. They were all three neutral ones whose filled level lay within 0.3 eV of the conduction edge, three of 13 from there to 0.7, and seven of nine at +1 within 0.6, but none of 13 deeper forms. With electrons kept at the defect, 39 levels moved by 0.05 eV (root mean square; 4% of that gap), and 81 formation energies by 0.06, but 20 others, in which more than five atoms move over 0.5 Å, by 0.18 (15%). At the same structures, 16 r²SCAN levels differed in VASP by 0.04 eV, and 40 formation energies by 0.07 (root mean squares; 3 and 5% of the gap). From each method's conduction edge, 29 levels lay on average 0.57 eV higher in r²SCAN than in the RPA with G₀W₀'s edge, and 0.40 higher in HSE06 (19 and 14% of G₀W₀'s gap). DD-PBE0's and HISS's differed from the RPA's by 2 and 5% of it (root mean squares), though their gaps are 17% wider. Where the ionised vacancy barely stays at its site, how far it settles depends on the search. ", "lab_check": "We found no measured thermodynamic level or formation energy of this defect in an amorphous film, so those and their trends with composition are unchecked. In crystalline ZnO, each method makes the vacancy deep, with no stable +1 charge, as is observed. Its filled level's depth there was 32% (1.0 eV) less than its absorption peak's energy in HSE06, which misses our bar of 0.8 eV, and 9 to 11% less in DD-PBE0 and HISS. With no bar set, 53 neutral vacancies' filled levels in amorphous InGaZnO₄ were compared with the mean optical depths of states in two sorts of transistor, which were put down to vacancies only by comparison with DFT. On average HSE06's were 17 and 31% too shallow, DD-PBE0's 36 and 13% too deep, and HISS's within 15%. HSE06's gap of amorphous InGaZnO₄ is 21% under measured ones, and DD-PBE0's and HISS's are 8 to 9% over.", "cell": {"atoms": "In12 Ga48 Zn12 O102", "side_Å": 12.87, "film's_density_g/cm³": 5.53}, "site": "cell 4, site 159 (In3Ga), an O that was chosen at random, apart from its cell's others", "that_O_in_the_perfect_film": {"its_metals_(and_how_many_O_each_has)": "Ga at 1.83 Å (4 O), In at 2.22 Å (6 O), In at 2.32 Å (6 O), In at 2.48 Å (6 O)", "Bader_charge_e": -1.31, "electron's_potential_energy_over_the_mean_at_O_eV": -0.08, "atoms_within_3.5_Å_xyz": "O 0.00 0.00 0.00; Ga 0.70 -0.85 -1.46; In -2.01 0.92 -0.24; In 1.26 1.87 0.54; In -1.01 -1.77 1.40; O -0.75 2.31 1.27; O -2.66 -0.83 0.57; O 2.79 0.81 -0.43; O -0.16 -0.53 2.91; O 1.13 0.39 -2.79; O -0.51 -2.17 -2.10; O 1.92 -2.24 -1.19; O 1.16 -2.52 1.57; O 1.07 2.68 -1.39; Ga 1.73 -0.86 2.59; O -1.92 1.07 -2.36; O 1.78 1.18 2.59"}, "cell's_gap_eV": {"r²SCAN": 1.89, "HSE06": 3.02, "DD-PBE0": 4.16, "HISS": 3.99, "HSE06, relaxed": 3.07}, "calculated_static_permittivity_in_the_correction": 11.9, "charges": [{"charge": "+2", "starting_structures": "29, of which 4 went to another place or bonding", "film's_change": {"furthest_move": "O by 1.28 Å", "move_over_0.5_Å": "10 O and 5 Ga", "bonds_broken": "1 In–O and 7 Ga–O", "bonds_made": "1 In–O, 6 Ga–O and 1 Zn–O"}, "atoms_within_3.5_Å_xyz": "O 0.14 -2.00 -1.14; O -0.73 1.92 1.09; O 2.23 0.52 -0.56; In -0.72 -2.00 1.06; O -2.26 -0.91 0.26; In -2.21 1.07 -0.17; In 1.26 2.09 0.51; Ga 1.53 -0.98 -1.72; O -0.12 -0.62 2.70; O 0.94 2.63 -1.52; Ga 1.75 -0.75 2.58; O -1.97 1.16 -2.27; O 1.22 0.44 -3.02; O 1.76 1.26 2.57; O 1.32 -2.68 1.56", "formation_energy_eV": {"r²SCAN": 3.54, "HSE06": 3.78, "DD-PBE0": 4.82, "HISS": 4.98, "HSE06, relaxed": 3.83}, "of_which_the_images'_correction_in_r²SCAN_eV": 0.3, "a_lower_form_one_hop_away": {"hop": "the vacancy moves", "barrier_in_r²SCAN_eV": 0.67, "formation_energy_eV": {"r²SCAN": 2.89, "HSE06": 3.11, "DD-PBE0": 4.14, "HISS": 4.19, "HSE06, relaxed": 3.15}}}, {"charge": "+1", "starting_structures": "6, of which 3 gave electrons to the conduction band", "trapped_electrons": {"of_the_highest_filled_level": "Ga with 4 O has 23% (and gains 0.36 e), In with 5 O has 9% (and gains 0.15 e)", "closest_of_those_metals": "Ga–In at 3.61 Å, against 3.46 in the perfect film"}, "film's_change": {"furthest_move": "O by 0.67 Å", "move_over_0.5_Å": "3 O and 1 Ga", "bonds_broken": "2 Ga–O", "bonds_made": "1 Ga–O"}, "trapped_electrons'_Kohn–Sham_level_eV": {"r²SCAN": -0.67, "HSE06": -1.15, "DD-PBE0": -2.1, "HISS": -1.62, "HSE06, relaxed": -1.24}, "formation_energy_eV": {"r²SCAN": 4.75, "HSE06": 4.77, "DD-PBE0": 5.35, "HISS": 5.63, "HSE06, relaxed": 4.8}, "of_which_the_images'_correction_in_r²SCAN_eV": 0.13}, {"charge": "0", "starting_structures": "35, of which 8 gave electrons to the conduction band", "trapped_electrons": {"of_the_highest_filled_level": "Ga with 3 O has 23% (and gains 0.73 e), In with 4 O has 14% (and gains 0.44 e)", "closest_of_those_metals": "Ga–In at 2.78 Å, against 3.46 in the perfect film"}, "film's_change": {"furthest_move": "In by 0.47 Å", "bonds_broken": "1 In–O and 1 Ga–O"}, "atoms_within_3.5_Å_xyz": "Ga 0.55 -0.70 -1.34; In -1.58 0.84 -0.42; In -1.10 -1.83 1.49; O 2.48 0.79 -0.51; O -0.62 2.30 1.23; O -2.54 -0.75 0.46; In 1.41 2.23 0.56; O -0.12 -0.48 2.80; O 1.83 -2.12 -1.15; O -0.55 -2.12 -2.13; O 1.05 0.36 -2.93; O 1.18 -2.48 1.57; Ga 1.76 -0.82 2.54; O 1.01 2.70 -1.45; O -2.03 1.02 -2.50; O 1.84 1.26 2.54", "trapped_electrons'_Kohn–Sham_level_eV": {"r²SCAN": -1.32, "HSE06": -2.01, "DD-PBE0": -3.02, "HISS": -2.64, "HSE06, relaxed": -2.04}, "formation_energy_eV": {"r²SCAN": 4.1, "HSE06": 3.77, "DD-PBE0": 3.83, "HISS": 4.08, "HSE06, relaxed": 3.76}, "a_lower_form_one_hop_away": {"hop": "the vacancy moves", "barrier_in_r²SCAN_eV": 0.86, "formation_energy_eV": {"r²SCAN": 2.76, "HSE06": 2.34, "DD-PBE0": 2.35, "HISS": 2.5, "HSE06, relaxed": 2.33}}}], "level_(+2/0)_from_the_conduction_edge_eV": {"r²SCAN": 0.28, "HSE06": 0.0, "DD-PBE0": -0.5, "HISS": -0.45, "HSE06, relaxed": -0.03}, "that_level_with_the_lower_forms_one_hop_away_eV": {"r²SCAN": -0.07, "HSE06": -0.39, "DD-PBE0": -0.89, "HISS": -0.85, "HSE06, relaxed": -0.41}, "stable_charge_at_the_conduction_edge,_before_any_hop": {"r²SCAN": "+2", "HSE06": "0", "DD-PBE0": "0", "HISS": "0", "HSE06, relaxed": "0"}, "those_methods_agree_on_it": false, "levels_with_every_charge_at_the_chosen_site_eV": {"(+2/+1)": {"r²SCAN": 1.2, "HSE06": 0.99, "DD-PBE0": 0.53, "HISS": 0.65, "HSE06, relaxed": 0.97}, "(+1/0)": {"r²SCAN": -0.64, "HSE06": -1.0, "DD-PBE0": -1.52, "HISS": -1.55, "HSE06, relaxed": -1.03}}, "correlation_energy_U_there,_the_second_electron's_level_less_the_first's_eV": {"r²SCAN": -1.85, "HSE06": -2.0, "DD-PBE0": -2.05, "HISS": -2.2, "HSE06, relaxed": -2.0}, "notes": ["At charge +2, the film doesn't go back once the defect is undone, but in r²SCAN stays 0.32 eV over where it began.", "In r²SCAN, the other charge is the stable one after that hop."], "note_on_the_runs": "A run of rough relaxations has up to four, with the time of all and the steps of the longest.", "run_times": ["rough r²SCAN relaxations of a search, in our DFT code, 38 runs (173 to 174 atoms): 131 to 1,944 s each on 4 vCPUs (AMD EPYC, Intel Xeon).", "relaxations with a learned potential, and not DFT, 2 runs (173 atoms): 7 s each on one shared H100.", "r²SCAN relaxation and single point, in our DFT code, 4 runs (173 to 174 atoms): 175 to 1,632 s each on 8 vCPUs (AMD EPYC, Intel Xeon).", "single points in HSE06, DD-PBE0, HISS, with the search for lower states, in our DFT code, 3 runs (173 atoms): 42 to 143 s each on one H100.", "HSE06 relaxation and single point, in our DFT code, 3 runs (173 atoms): 27 to 60 s each on one H100.", "the molecule O₂ in each method, in our DFT code (2 atoms): 68 s on one H200.", "r²SCAN force constants by finite differences, in our DFT code (174 atoms): 321 s on 8 vCPUs (AMD EPYC).", "rough r²SCAN relaxations of a search, in our DFT code (174 atoms): 8 s on one H200.", "r²SCAN relaxation and single point, in our DFT code (174 atoms): 13 s on one H200.", "single points in HSE06, DD-PBE0, HISS, with the search for lower states, in our DFT code (174 atoms): 36 s on one H200.", "HSE06 relaxation and single point, in our DFT code (174 atoms): 19 s on one H200.", "single points in r²SCAN, HSE06, DD-PBE0, HISS, with the search for lower states, in our DFT code (174 atoms): 114 s on one H200.", "single points in HSE06, with the search for lower states, in our DFT code (174 atoms): 37 s on one H200."]}